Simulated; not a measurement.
{"molecule": "ZnCl(dmae)", "what": "The cross section and rate for the ionisation of chloro(2-dimethylaminoethoxo)zinc by electrons, with its polarisability, in the gas", "formula": "C4H10ClNOZn", "ligands": {"dmae": "2-dimethylaminoethoxo"}, "about": "Each species is calculated as one molecule in vacuum, in its lowest form found. Molecules are chosen to fill series, and some have never been made.", "series": ["The ions of Zn(dmae)X, in the gas", "The ions of ZnClX, in the gas", "The ions of ZnCl₂₋ₙ(dmae)ₙ, in the gas"], "method": {"structure": "The lowest form found of the neutral, a singlet, from starts that the learned potential OrbMol-v2 proposed. It was relaxed in ωB97X-D3(BJ), in PySCF.", "cross_section": "The binary-encounter-Bethe (BEB) model of Kim and Rudd (Phys. Rev. A 50, 3954), a formula with no fitted constant, on the binding and kinetic energies of Hartree–Fock orbitals from PySCF 2.15.1. Those are in def2-TZVP. The level with the largest share (90%) of the orbital that ωB97X-D3(BJ)'s ion lacks is moved to ωB97M-V's vertical ionisation energy, as is any that lies above that, and the others keep Hartree–Fock's energies, which are often too deep. The rates depend strongly on those levels, so they're rougher than the peak. It's the total over all the ions that a collision gives, but leaves out excitation followed by autoionisation. Orbitals of like energies are listed together. Atoms beyond Ne have that basis uncontracted, and SBKJC core potentials, after Huo and Kim (Chem. Phys. Lett. 319, 576). Ionisation from those cores is left out.", "on_G₀W₀'s_levels": "The same sum, on ωB97X-D3(BJ)'s orbitals in that basis, with their binding energies from PySCF's G₀W₀ (density-fitted, by analytic continuation), and with no level moved. Each estimates a band of the photoelectron spectrum, without spin–orbit coupling, though beyond about 20 eV a real band often breaks up into satellites. Levels that DFT puts deeper than 40 eV only keep DFT's energies, and are marked so. A level's make-up is Löwdin's, in the free atoms' orbitals.", "dipole_and_polarisability": "ωB97M-V without its VV10 term, in PySCF, with all electrons in x2c-TZVPPall and diffuse functions. The polarisability is the electronic part alone, from the dipole in small static fields."}, "checks_against_measurements": ["On 13 measured peak cross sections of main-group molecules (etchants, CO2 and halides of Si, Ga, Ge and Sn), BEB on Hartree–Fock's levels is off by a mean of 1.54 Å² (20.6%), and it misses the limits that were set beforehand (20% in values, 50% in their differences, and 85% of those with the right sign). Its mean signed error is -9.8%, and its largest is 3.71 Å². Its differences between related molecules are 38% off, and 10 of the 11 that are clearly not zero have the right sign. On those 13, BEB on G₀W₀'s levels is off by 22.7%, and misses the limits too. On 7 more (alcohols, oxides of nitrogen and C2H2), which are too few to judge, the two are off by 12.5% and 20.6%, or 16.1% and 19.5% with a rough value for SiMe4.", "The rates, and the cross sections away from the peak, aren't checked.", "On 240 measured photoelectron bands up to 20 eV, of 50 small closed-shell molecules with no metal (matched in order), G₀W₀ is off by a mean of 0.24 eV (1.6%) and at most 1.0 eV, which passes the limit of 3% that was set beforehand. On 58 measured first bands of closed shells, many with heavy atoms, G₀W₀ is off by a mean of 0.15 eV (1.3%) and at most 0.5 eV, which passes the limit of 3% that was set beforehand. Radicals' aren't checked.", "On 16 measured polarisabilities (of hydrides, halides, three metallocenes and OsO4), ωB97M-V is off by a mean of 0.31 Å³ (3.6%), which passes the limit of 6% that was set beforehand, as do its trends. It had no case like this one, so this counts as unchecked."], "vertical_ionisation_energy_eV": {"ωB97M-V": 9.21, "PBE0-D3(BJ)": 8.95, "r²SCAN-D4": 8.67, "B2GP-PLYP-D3(BJ)": 9.31}, "Hartree–Fock_orbitals_[binding_eV,kinetic_eV,electrons]": [[10.8, 56.0, 2, "moved to the ionisation energy"], [11.1, 57.7, 2], [11.5, 40.3, 2], [11.6, 25.5, 2], [11.8, 36.0, 2], [13.0, 32.1, 2], [14.2, 37.3, 2], [14.5, 41.9, 2], [15.0, 39.4, 2], [15.1, 44.0, 2], [15.8, 28.7, 2], [16.1, 35.8, 2], [16.7, 36.0, 2], [17.8, 37.5, 2], [18.6, 33.1, 2], [18.9, 38.2, 2], [21.1, 178.6, 2], [21.7, 288.4, 8], [22.5, 149.0, 2], [24.2, 44.2, 2], [27.0, 37.0, 2], [27.5, 41.3, 2], [28.1, 20.0, 2], [34.4, 57.6, 2], [35.3, 57.6, 2], [106.2, 151.0, 6], [158.4, 79.1, 2], [306.9, 436.0, 8], [424.9, 601.9, 2], [557.7, 794.5, 2]], "BEB_cross_section_Å²": {"10 eV": 0.0865, "12 eV": 0.474, "15 eV": 2.02, "20 eV": 5.66, "30 eV": 11.6, "50 eV": 17.1, "70 eV": 18.6, "100 eV": 18.6, "200 eV": 15.4, "500 eV": 9.52, "1000 eV": 5.93}, "its_peak": {"eV": 83, "Å²": 18.8}, "BEB_rate_coefficient_for_Maxwellian_electrons_m³_per_s": {"kT = 2 eV": {"value": 3.4e-16, "with_the_methods'_highest_and_lowest_ionisation_energies": [3.3e-16, 3.9e-16]}, "kT = 3 eV": {"value": 2.9e-15, "with_the_methods'_highest_and_lowest_ionisation_energies": [2.9e-15, 3.2e-15]}, "kT = 5 eV": {"value": 2.1e-14, "with_the_methods'_highest_and_lowest_ionisation_energies": [2e-14, 2.1e-14]}, "kT = 10 eV": {"value": 1.2e-13, "with_the_methods'_highest_and_lowest_ionisation_energies": [1.2e-13, 1.2e-13]}}, "on_G₀W₀'s_levels": {"G₀W₀_levels_[binding_eV,kinetic_eV,electrons,make-up]": [[9.5, 62.7, 2, "70% O 2p"], [9.8, 72.9, 2, "51% O 2p"], [10.6, 43.9, 2, "47% Cl 3p, 20% O 2p"], [10.9, 27.9, 2, "94% Cl 3p"], [11.0, 36.9, 2, "60% Cl 3p, 20% N 2p"], [12.3, 40.5, 2, "60% Cl 3p"], [13.3, 37.5, 2, "49% C 2p, 31% H 1s"], [13.5, 43.6, 2, "43% C 2p, 21% H 1s"], [14.0, 53.8, 2, "40% C 2p, 21% H 1s"], [14.1, 47.3, 2, "47% C 2p, 27% H 1s"], [14.9, 31.0, 2, "58% C 2p, 35% H 1s"], [15.0, 43.1, 2, "57% C 2p, 26% H 1s"], [15.4, 61.1, 2, "49% C 2p, 24% H 1s"], [16.4, 122.2, 2, "32% C 2p, 32% Zn 3d"], [16.7, 236.1, 4, "75% Zn 3d"], [16.9, 271.9, 4, "89% Zn 3d"], [17.1, 182.3, 2, "56% Zn 3d"], [17.6, 77.1, 4, "40% C 2p"], [19.9, 49.5, 2, "27% H 1s, 24% C 2p"], [21.6, 42.2, 2, "30% C 2s, 28% H 1s"], [23.7, 18.1, 2, "89% Cl 3s"], [24.0, 38.0, 2, "46% C 2s, 30% H 1s"], [24.2, 42.0, 2, "44% C 2s"], [29.3, 64.4, 2, "45% O 2s"], [30.0, 51.0, 2, "30% N 2s, 26% C 2s"], [90.4, 150.3, 6, "100% Zn 3p", "DFT's"], [137.6, 78.7, 2, "99% Zn 3s", "DFT's"], [280.9, 435.5, 8, "99% C 1s", "DFT's"], [393.8, 601.4, 2, "100% N 1s", "DFT's"], [521.7, 793.9, 2, "100% O 1s", "DFT's"]], "BEB_cross_section_Å²": {"10 eV": 0.059, "12 eV": 0.765, "15 eV": 2.65, "20 eV": 6.73, "30 eV": 13.0, "50 eV": 18.8, "70 eV": 20.4, "100 eV": 20.4, "200 eV": 17.1, "500 eV": 10.6, "1000 eV": 6.65}, "its_peak": {"eV": 84, "Å²": 20.6}, "BEB_rate_coefficient_for_Maxwellian_electrons_m³_per_s": {"kT = 2 eV": 4.4e-16, "kT = 3 eV": 3.7e-15, "kT = 5 eV": 2.4e-14, "kT = 10 eV": 1.3e-13}, "agreement": "Its first level, at 9.51 eV, is 3% above ωB97M-V's vertical ionisation energy. Its peak is 10% above that on Hartree–Fock's levels, and its rate at kT = 3 eV is 25% above theirs."}, "in_ωB97M-V": {"dipole_moment_D": 5.6, "mean_polarisability_Å³": 14.4}, "atoms_in_ωB97X-D3(BJ)_Å": "Zn 0.000 0.000 0.000; Cl -1.280 1.679 0.275; O 0.919 -1.514 0.481; C 1.768 -1.957 -0.536; C 1.238 -1.583 -1.929; N 0.835 -0.161 -1.961; C -0.105 0.139 -3.046; C 1.995 0.740 -2.020; H 1.868 -3.059 -0.506; H 2.795 -1.552 -0.410; H 0.332 -2.177 -2.131; H 1.976 -1.801 -2.724; H -0.442 1.182 -2.958; H -0.985 -0.516 -2.964; H 0.361 -0.012 -4.037; H 2.676 0.532 -1.183; H 2.550 0.614 -2.967; H 1.651 1.782 -1.942", "run_times": ["ωB97X-D3(BJ) relaxations of a neutral species, with its vibrations, and its single points in four functionals and with spin–orbit coupling, and its ions at that structure, its Hartree–Fock orbitals and its dipole in small fields, in PySCF (18 atoms): 794 s on 8 vCPUs (Intel Xeon).", "ωB97X-D3(BJ) single points of a neutral and its cation, with the neutral's Hartree–Fock orbitals and G0W0 levels, in PySCF (18 atoms): 302 s on 8 vCPUs (AMD EPYC)."]}